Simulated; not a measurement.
{"formula": "La2Ni3", "space_group": "Cmce", "property": "surface energy and work function", "of": {"face": "(0 0 1)", "termination": "half a plane of Ni, with La at 0.75 Å beneath it as cut"}, "method": {"name": "r²SCAN on a slab", "program": "dft", "known_error": "In our r²SCAN tests, work functions were 0.2 eV too low on average and up to 0.7 (37 faces of 16 crystals), and five elements' mean surface energies within 21% of measurement; compounds' are untested."}, "notes": ["The slab has no spin, so any moment that Ni would take up at the face is left out.", "The surface stress is rough: in our test on one face of a metal, it went from 0.8 to 1.9 N/m with the mesh and the thickness.", "The cut leaves half of one plane on each side, and a face that ends in a whole plane can have very different values.", "The cut breaks 33.5 La–Ni (2.99 to 3.54 Å), 12.6 La–La (3.32 to 3.44 Å) and 8.4 Ni–Ni (2.49 Å) bonds per nm², for the two new faces together.", "The slab is bare and stoichiometric. A learned potential (PET-OMat) chose its cut and starting positions, from which r²SCAN relaxed it. A reconstruction may have been missed, and no other thickness was tried."], "values": {"surface_energy_J_per_m2": 1.18, "work_function_eV": 2.59, "tensile_surface_stress_averaged_over_directions_N_per_m": 1.9, "outer_atoms_move_out_from_slab_middle_A": {"Ni": -0.56}}, "structure": {"cell": {"a": 4.96, "b": 9.621, "c": 7.943}, "sites": [["La", "8f", 0, 0.1539, 0.4052], ["Ni", "4a", 0, 0, 0], ["Ni", "8e", 0.25, 0.4113, 0.25]], "relaxed_in": "r²SCAN", "starting_structure": "a measured one from the Crystallography Open Database", "slab": {"atoms": 40, "thickness_A": 15.9, "surface_cell": {"a": 5.41, "b": 8.86, "gamma": 84.4}}}, "ground_state": {"method": "r²SCAN", "program": "dft", "energy_above_hull_meV_per_atom": 3, "magnetic_order": "none"}, "notes_on_the_results": {"notes": ["Another cut of this face gives 1.19 J/m², as the mean of its two sides.", "Another cut of this face gives 1.08 J/m², as the mean of its two sides."]}, "run_times": {"this_property": ["The learned potential PET-OMat, first guess at the structure, which DFT may not use (10 atoms): 13 s on 4 vCPUs (AMD EPYC).", "The learned potential PET-OMat, screening and relaxations of candidate slabs, 3 runs (at most 112 atoms): from 62 s (1 face) to 14 min (13 faces) on 16 vCPUs, summing to 16 min.", "r²SCAN relaxation in a fixed cell, 6 runs (cell with vacuum): from 37 s (30 atoms, 40 k-points, 4 steps) to 6.3 min (60 atoms, 20 k-points, 10 steps) on 16 vCPUs (AMD EPYC), summing to 16 min.", "r²SCAN single point, 12 runs: from 22 s (10 atoms, 1,089 k-points) to 2.8 min (60 atoms, 35 k-points, cell with vacuum) on 16 vCPUs (AMD EPYC), summing to 15 min.", "Together these used 13 vCPU-hours.", "These runs were for 6 cuts of its faces together."]}}